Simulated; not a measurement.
{"material": "I4/m Nb₅Se₄(100) on P6₂22 NbGe₂(10-10)", "family": "joints between two conductors", "design": {"substrate": "NbGe2", "film": "Nb5Se4", "fit": 1}, "method": "One abrupt interface between two stoichiometric slabs in vacuum, at 0 K, with the film strained to the substrate. Indices are on the axes of each space group's standard setting. Each crystal was relaxed beforehand in r²SCAN+rVV10 in VASP. The learned potential PET-MAD ranked its faces and endings, and with D3 chose the arrangement, and but for magnetic metals and some other magnets set the film's thinning and inner displacements and each slab's far face, which DFT holds as they are. r²SCAN+rVV10 in our DFT code (PAW, 480 eV, dipole correction) relaxed up to 6 Å on each side of the interface, and the same atoms of each slab alone, for up to three pairs of endings. The values are those of the pair with the highest work of separation less the cost of its two cuts, which is the potential's less what the bare slabs gain in DFT.", "check_against_measurements": {"summary": "The works were compared with published values for 30 pairs. The 6 pairs of solid elements, whose values rest on estimated surface energies, were 0.27 J/m² off (root mean square), but the 24 of a metal on a carbide, nitride or boride, mostly measured as liquid drops and then raised by 28% (the median by which the solid metals' calculated surface energies exceed their liquids' measured surface tensions), were 1.3 J/m² too high on average, and their differences hardly beat predicting none (1.15 against 1.26 J/m²). The work functions of 41 faces, nearly all of elements, were 0.31 eV off, and 0.11 eV too low on average. Works between other compounds, and the distance, are unchecked. About a fifth of the library was added after this comparison: most of its magnets, ordered alloys and semimetals, every crystal of over 24 atoms, and those with Pr, Nd or a noble gas.", "properties": {"work of separation": {"bar": "missed, with an error in a change of 1.18 J/m², against a bar of 0.45 and 1.44 for predicting no change", "least_change_taken_as_resolved": "1.45 J/m²"}, "contact potential": {"bar": "missed, with an error in a change of 0.41 eV, against a bar of 0.30 and 0.82 for predicting no change", "least_change_taken_as_resolved": "0.45 eV"}}}, "warnings": ["Nothing tests how far the two crystals would react in time, or whether this interface could be grown. Other faces, endings or oxygen contents can give very different values."], "substrate": {"formula": "NbGe2", "space_group": "P6_222", "lattice_lengths_A": [4.957, 4.957, 6.768], "face": "(10-10)", "cells_in_the_ending": 1, "outer_planes_before_relaxing": "Nb, Ge₂ at 0.7 Å, Ge at 1.4 Å, Nb₂ at 2.1 Å", "on_the_relaxed_bare_face": "each element's outermost atom lies at a depth of 0.0 Å for Nb and 0.2 Å for Ge", "bare_work_function_eV": 3.83}, "film": {"formula": "Nb5Se4", "space_group": "I4/m", "lattice_lengths_A": [9.904, 9.904, 3.444], "face": "(100)", "cells_in_the_ending": 1, "outer_planes_before_relaxing": "Se, Nb at 0.9 Å, Nb at 1.5 Å, Se at 2.2 Å", "on_the_relaxed_bare_face": "each element's outermost atom lies at a depth of 0.0 Å for Se and 1.4 Å for Nb", "note": "The lattice lengths are the unstrained crystal's, and the bare levels the strained film's.", "bare_work_function_eV": 4.06}, "fit": "2 cells of Nb₅Se₄(100) on 2 of NbGe₂(10-10), with [001] along [0001], in 67.1 Å² and 108 atoms; the film is strained by +0.1% and −1.7% in the plane and +0.7% along its normal", "values": {"work_of_separation_J_per_m2": 1.1, "shortest_distance_across_A": 2.64, "contact_potential_eV": 0.23}, "standard_errors": {}, "definitions": {"work_of_separation_J_per_m2": "The energy to part the interface into two relaxed slabs, with the film still strained.", "shortest_distance_across_A": "The shortest distance between an atom of the substrate and one of the film.", "contact_potential_eV": "The film's work function less the substrate's, on the bare faces that join."}, "search": ["the learned potential PET-MAD, with D3's dispersion, relaxed 32 placings of 2 pairs of endings, and has a work of separation of 1.42 J/m² for this one", "NbGe₂ ends, before relaxing and in one cell of its face, in Nb, Ge₂ at 0.7 Å, Ge at 1.4 Å, Nb₂ at 2.1 Å", "Nb₅Se₄ ends, before relaxing and in one cell of its face, in Se, Nb at 0.9 Å, Nb at 1.5 Å, Se at 2.2 Å"], "other_endings": ["in the same DFT with NbGe₂ ending in Ge₂, Ge at 0.7 Å, Nb₂ at 1.4 Å, Ge at 2.2 Å, which ranks 0.38 J/m² behind: contact potential −0.53 eV and work of separation 0.71 J/m², with a bare work function of 4.59 eV for NbGe₂ and Se–Ge nearest across (its joined cell's furthest atom, of Ge, moved 1.41 Å; less sure, for a rearranged joined cell)"], "bonding": "shortest distance across 2.64 Å (Se–Ge, the film's atom first); contacts within 1.17 times their covalent radii and 0.7 Å of both atoms' shortest: Se–Ge 3.0 per nm² at 2.64–2.70 Å, Se–Nb 4.5 per nm² at 2.65–3.15 Å, Nb–Ge 4.5 per nm² at 2.67–2.98 Å, Nb–Nb 6.0 per nm² at 2.94–3.26 Å", "structure": {"cell_A": [[0.0, 6.768, 0.0], [-9.914, 0.0, 0.0], [0.0, 0.0, 43.2]], "symbols": "Ge Ge Ge Nb Nb Ge Ge Ge Nb Ge Ge Ge Nb Nb Ge Ge Ge Nb Ge Ge Ge Nb Nb Ge Ge Ge Nb Ge Ge Ge Nb Nb Ge Ge Ge Nb Ge Ge Ge Nb Nb Ge Ge Ge Nb Ge Ge Ge Nb Nb Ge Ge Ge Nb Se Nb Nb Se Nb Se Nb Nb Se Se Nb Nb Se Nb Se Nb Nb Se Se Nb Nb Se Nb Se Nb Nb Se Se Nb Nb Se Nb Se Nb Nb Se Se Nb Nb Se Nb Se Nb Nb Se Se Nb Nb Se Nb Se Nb Nb Se", "substrate_atoms": 54, "positions_from_the_learned_potential_A": [[-3.93, 0.1, 7.1], [-1.02, 4.42, 7.1], [-2.47, 2.26, 7.74], [-1.28, 0.01, 8.51], [-3.67, 4.5, 8.5], [-9.91, 2.26, 8.98], [-1.22, 4.49, 9.88], [-3.73, 0.02, 9.88], [-2.48, 2.26, 10.66], [-1.2, 6.77, 11.3], [-3.75, 4.51, 11.29], [-0.0, 2.26, 11.97], [-3.72, 0.0, 12.75], [-1.24, 4.51, 12.75], [-2.48, 2.26, 13.5], [-3.71, 4.53, 14.22], [-1.28, 0.01, 14.16], [-9.91, 2.24, 14.83], [-3.7, 0.02, 15.67], [-1.25, 4.51, 15.51], [-2.53, 2.29, 16.26], [-1.27, 0.03, 16.91], [-3.74, 4.54, 17.12], [-9.82, 2.14, 17.59], [-1.27, 4.47, 18.2], [-3.41, 6.69, 18.77], [-2.3, 2.23, 19.02], [-8.89, 0.1, 7.1], [-5.98, 4.42, 7.1], [-7.43, 2.26, 7.74], [-6.24, 0.01, 8.51], [-8.63, 4.5, 8.5], [-4.95, 2.26, 8.98], [-6.18, 4.49, 9.88], [-8.69, 0.02, 9.88], [-7.44, 2.26, 10.66], [-6.16, 6.77, 11.3], [-8.71, 4.51, 11.29], [-4.96, 2.26, 11.97], [-8.67, 0.0, 12.75], [-6.2, 4.51, 12.75], [-7.44, 2.26, 13.5], [-8.62, 4.52, 14.21], [-6.21, 6.75, 14.21], [-4.95, 2.26, 14.88], [-8.64, 0.0, 15.66], [-6.18, 4.48, 15.68], [-7.35, 2.23, 16.3], [-6.13, 6.76, 17.01], [-8.65, 4.48, 17.0], [-4.9, 2.16, 18.19], [-6.26, 4.47, 18.7], [-8.0, 6.36, 18.79], [-7.56, 2.19, 19.06], [-9.03, 2.41, 36.1], [-0.72, 0.71, 34.72], [-8.15, 0.72, 34.2], [-2.48, 5.79, 33.47], [-9.8, 5.8, 32.66], [-7.06, 2.41, 32.38], [-1.83, 0.72, 31.49], [-8.46, 0.72, 30.86], [-4.29, 0.71, 30.67], [-0.41, 5.79, 29.94], [-6.11, 5.79, 29.84], [-2.89, 5.79, 29.12], [-7.64, 0.71, 28.43], [-4.85, 0.72, 27.85], [-2.05, 0.72, 27.27], [-6.8, 5.79, 26.58], [-3.57, 5.79, 25.87], [-9.22, 2.4, 25.61], [-5.41, 0.71, 25.05], [-1.18, 0.72, 24.81], [-7.81, 0.58, 24.06], [-2.78, 5.77, 23.29], [-0.01, 5.75, 22.98], [-6.96, 2.44, 22.13], [-1.79, 0.87, 21.62], [-8.5, 0.44, 21.25], [-0.58, 5.8, 20.34], [-9.03, 5.79, 36.1], [-0.72, 4.1, 34.72], [-8.15, 4.1, 34.2], [-2.48, 2.41, 33.47], [-9.8, 2.41, 32.66], [-7.06, 5.79, 32.38], [-1.83, 4.1, 31.49], [-8.46, 4.1, 30.86], [-4.29, 4.1, 30.67], [-0.41, 2.41, 29.94], [-6.11, 2.4, 29.84], [-2.89, 2.41, 29.12], [-7.64, 4.09, 28.43], [-4.85, 4.1, 27.85], [-2.05, 4.1, 27.27], [-6.8, 2.41, 26.58], [-3.6, 2.41, 25.89], [-9.26, 5.78, 25.68], [-5.41, 4.1, 25.06], [-1.18, 4.08, 24.82], [-7.79, 4.24, 24.04], [-2.77, 2.4, 23.44], [-9.73, 2.45, 22.92], [-6.51, 5.77, 22.26], [-1.74, 3.89, 21.62], [-8.3, 4.44, 20.84], [-0.03, 2.37, 20.29]], "relaxed_positions_A": [[-3.93, 0.1, 7.1], [-1.02, 4.42, 7.1], [-2.47, 2.26, 7.74], [-1.28, 0.01, 8.51], [-3.67, 4.5, 8.5], [-9.91, 2.26, 8.98], [-1.22, 4.49, 9.88], [-3.73, 0.02, 9.88], [-2.48, 2.26, 10.66], [-1.2, 6.77, 11.3], [-3.75, 4.51, 11.29], [-0.0, 2.26, 11.97], [-3.72, 0.0, 12.75], [-1.24, 4.51, 12.75], [-2.48, 2.26, 13.5], [-3.7, 4.53, 14.23], [-1.26, 0.0, 14.19], [-9.91, 2.26, 14.84], [-3.68, 0.03, 15.68], [-1.27, 4.5, 15.55], [-2.51, 2.3, 16.25], [-1.24, 0.04, 16.93], [-3.77, 4.54, 17.15], [-9.86, 2.18, 17.62], [-1.31, 4.56, 18.27], [-3.4, 6.73, 18.76], [-2.36, 2.31, 19.03], [-8.89, 0.1, 7.1], [-5.98, 4.42, 7.1], [-7.43, 2.26, 7.74], [-6.24, 0.01, 8.51], [-8.63, 4.5, 8.5], [-4.95, 2.26, 8.98], [-6.18, 4.49, 9.88], [-8.69, 0.02, 9.88], [-7.44, 2.26, 10.66], [-6.16, 6.77, 11.3], [-8.71, 4.51, 11.29], [-4.96, 2.26, 11.97], [-8.67, 0.0, 12.75], [-6.2, 4.51, 12.75], [-7.44, 2.26, 13.5], [-8.62, 4.53, 14.21], [-6.2, 6.75, 14.21], [-4.95, 2.26, 14.9], [-8.63, 0.01, 15.66], [-6.21, 4.49, 15.67], [-7.38, 2.24, 16.28], [-6.12, 6.77, 17.02], [-8.66, 4.47, 17.04], [-4.93, 2.22, 18.06], [-6.28, 4.54, 18.69], [-8.08, 6.41, 18.75], [-7.53, 2.21, 19.03], [-9.02, 2.49, 36.19], [-0.7, 0.8, 34.8], [-8.14, 0.8, 34.28], [-2.46, 5.88, 33.55], [-9.79, 5.88, 32.74], [-7.04, 2.49, 32.46], [-1.82, 0.8, 31.58], [-8.45, 0.8, 30.94], [-4.27, 0.8, 30.75], [-0.4, 5.88, 30.02], [-6.1, 5.87, 29.92], [-2.88, 5.88, 29.2], [-7.63, 0.79, 28.51], [-4.83, 0.8, 27.93], [-2.04, 0.81, 27.35], [-6.79, 5.88, 26.67], [-3.56, 5.87, 25.94], [-9.18, 2.5, 25.67], [-5.42, 0.8, 25.14], [-1.18, 0.89, 24.86], [-7.82, 0.66, 24.15], [-2.74, 5.88, 23.39], [0.03, 5.84, 23.06], [-6.94, 2.53, 22.11], [-1.74, 1.03, 21.79], [-8.48, 0.52, 21.24], [-0.65, 5.89, 20.45], [-9.02, 5.88, 36.19], [-0.7, 4.18, 34.8], [-8.14, 4.19, 34.28], [-2.46, 2.49, 33.55], [-9.79, 2.5, 32.74], [-7.04, 5.88, 32.46], [-1.82, 4.19, 31.58], [-8.45, 4.19, 30.94], [-4.27, 4.18, 30.75], [-0.4, 2.49, 30.02], [-6.1, 2.49, 29.92], [-2.88, 2.5, 29.2], [-7.63, 4.18, 28.51], [-4.83, 4.19, 27.93], [-2.04, 4.19, 27.35], [-6.79, 2.49, 26.67], [-3.59, 2.5, 25.98], [-9.27, 5.87, 25.76], [-5.41, 4.2, 25.14], [-1.18, 4.1, 24.87], [-7.79, 4.34, 24.15], [-2.92, 2.5, 23.52], [-9.61, 2.54, 22.96], [-6.54, 5.87, 22.34], [-1.71, 3.93, 21.77], [-8.31, 4.5, 20.87], [-0.04, 2.46, 20.31]], "largest_force_eV_per_A": 0.073}, "run_times": ["structure search with the learned potential PET-MAD and D3 (108 atoms): 172 s on 16 vCPUs (AMD EPYC).", "r²SCAN+rVV10 relaxation of a slab in our DFT code, 5 runs (54 to 108 atoms): 55 to 697 s each on 16 vCPUs (AMD EPYC, Intel Xeon).", "r²SCAN+rVV10 single point of a slab in our DFT code, 2 runs (108 atoms): 197 to 265 s each on 60 vCPUs (AMD EPYC, Intel Xeon).", "r²SCAN+rVV10 single point of a slab in our DFT code, 3 runs (54 atoms): 39 to 128 s each on 16 vCPUs (AMD EPYC, Intel Xeon)."]}